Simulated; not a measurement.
{"formula": "Mg3Ti2O7", "space_group": "Cmc2_1", "property": "phonon spectrum", "method": {"name": "harmonic phonons by finite displacements in r²SCAN", "program": "The DFT code for the forces and phonopy 4.13 for the interpolation, with our own scripts for the force constants and sums", "known_error": "In our tests of r²SCAN on insulators without moments, the highest optical frequency at Γ, without any longitudinal shift, was typically 1.3% from the measured one (91 crystals) and the entropy at 298 K 1.2% (62), with nine in ten within about 6 and 4%, but one soft polar mode was 30% too low."}, "notes": ["The force constants are from frozen waves at 6 distinct wavevectors, on a superlattice that is at least 10 Å across. One 10.5 Å across wasn't run, since it might have passed our limits on one calculation's memory, time or number of runs.", "The LO–TO splitting is from Born charges and ε∞ found by perturbation theory with r²SCAN.", "The optical frequencies at Γ are without the shift of the longitudinal modes.", "The sums over the modes are given whether or not the crystal survives to each temperature, and leave out anharmonicity and thermal expansion.", "An instability between the calculated wavevectors could be missed, as could a weak one to a uniform strain.", "The Debye temperature is that of a Debye spectrum with the same mean frequency, and can lie far from the usual one, which rests on the sound waves.", "The dispersion's lines are in the reciprocal axes of the conventional cell, and run from Γ up to the wave that doubles the primitive cell. A point with * is interpolated, which is least sure for the lowest branches, and can make a real mode imaginary. At ζ = 0 the longitudinal modes have their shift for that direction.", "Wavevectors q are in the reciprocal axes of the conventional cell.", "The remaining notes are on the crystal's structure and ground state.", "In a wide-gap oxide of Ti, V, Nb, Ta, Mo or W, the gap in r²SCAN is typically 0 to 15% below the measured edge of absorption, by our tests."], "values": {"has_imaginary_modes": false, "highest_frequency_cm-1": 797, "optical_frequencies_at_gamma_cm-1": [71, 116, 121, 153, 170, 173, 185, 188, 188, 203, 220, 222, 224, 229, 236, 241, 246, 257, 266, 270, 290, 296, 302, 304, 305, 328, 331, 332, 342, 358, 358, 360, 364, 371, 384, 401, 404, 407, 415, 421, 424, 425, 436, 441, 442, 445, 457, 480, 491, 493, 503, 510, 511, 519, 525, 528, 538, 546, 557, 566, 573, 575, 599, 605, 615, 726, 736, 769, 776], "highest_longitudinal_frequency_at_gamma_cm-1": 797, "frequencies_at_zone_boundary_cm-1": {"q = (1, 0, 0)": [64, 80, 84, 91, 117, 137, 150, 164, 168, 176, 191, 192, 202, 206, 219, 222, 222, 230, 238, 240, 263, 282, 287, 290, 296, 303, 308, 313, 314, 326, 330, 347, 348, 355, 376, 379, 380, 395, 402, 404, 407, 410, 419, 420, 427, 439, 443, 460, 463, 480, 488, 491, 491, 502, 506, 518, 523, 528, 531, 532, 558, 573, 578, 581, 583, 608, 616, 699, 762, 771, 775, 789], "q = (1, 0, 1/2)": [95, 95, 128, 128, 151, 151, 156, 156, 183, 183, 196, 196, 223, 223, 223, 223, 238, 238, 258, 258, 294, 294, 297, 297, 310, 310, 314, 314, 334, 334, 343, 343, 361, 361, 364, 364, 374, 374, 400, 400, 412, 412, 430, 430, 431, 431, 462, 462, 468, 468, 483, 483, 511, 511, 519, 519, 530, 530, 540, 540, 545, 545, 571, 571, 586, 586, 665, 665, 772, 772, 786, 786], "q = (0, 0, 1/2)": [101, 101, 111, 111, 149, 149, 163, 163, 193, 193, 196, 196, 216, 216, 221, 221, 243, 243, 244, 244, 272, 272, 281, 281, 320, 320, 338, 338, 347, 347, 353, 353, 353, 353, 364, 364, 389, 389, 404, 404, 405, 405, 418, 418, 430, 430, 454, 454, 466, 466, 472, 472, 512, 512, 526, 526, 532, 532, 542, 542, 542, 542, 576, 576, 577, 577, 674, 674, 771, 771, 780, 780], "q = (1/2, 1/2, 0)": [116, 121, 125, 138, 138, 152, 153, 176, 178, 184, 190, 190, 207, 207, 219, 226, 229, 247, 250, 258, 270, 276, 278, 295, 304, 308, 309, 325, 337, 338, 342, 343, 364, 371, 373, 379, 388, 390, 396, 408, 408, 414, 419, 425, 434, 442, 445, 451, 458, 461, 468, 475, 490, 492, 497, 519, 527, 529, 546, 547, 561, 567, 571, 576, 588, 599, 666, 668, 764, 776, 783, 789], "q = (1/2, 1/2, 1/2)": [120, 120, 140, 140, 148, 148, 152, 152, 171, 171, 192, 192, 201, 201, 211, 211, 232, 232, 246, 246, 264, 264, 279, 279, 279, 279, 297, 297, 308, 308, 338, 338, 358, 358, 369, 369, 376, 376, 394, 394, 423, 423, 441, 441, 448, 448, 457, 457, 463, 463, 481, 481, 491, 491, 517, 517, 525, 525, 535, 535, 558, 558, 582, 582, 629, 629, 639, 639, 760, 760, 765, 765]}, "dispersion_cm-1": {"(ζ, 0, 0)": {"ζ = 0": [0, 0, 0, 97, 116, 121, 159, 170, 173, 185, 188, 188, 203, 220, 222, 224, 229, 241, 246, 249, 257, 270, 289, 296, 302, 304, 305, 315, 328, 331, 332, 342, 358, 358, 360, 363, 371, 385, 404, 407, 415, 421, 424, 425, 429, 436, 442, 445, 457, 475, 480, 491, 502, 503, 510, 511, 519, 528, 534, 546, 557, 566, 573, 575, 599, 603, 615, 726, 731, 769, 776, 797], "ζ = 1/2*": [42, 48, 83, 88, 110, 123, 148, 165, 177, 188, 189, 197, 199, 209, 219, 223, 226, 238, 240, 246, 270, 271, 274, 292, 300, 308, 310, 314, 316, 329, 340, 344, 345, 356, 368, 370, 378, 391, 404, 404, 414, 417, 418, 422, 427, 436, 446, 451, 460, 479, 482, 493, 497, 503, 505, 515, 524, 524, 532, 540, 559, 571, 571, 580, 589, 612, 612, 708, 751, 770, 776, 793], "ζ = 1": [64, 80, 84, 91, 117, 137, 150, 164, 168, 176, 191, 192, 202, 206, 219, 222, 222, 230, 238, 240, 263, 282, 287, 290, 296, 303, 308, 313, 314, 326, 330, 347, 348, 355, 376, 379, 380, 395, 402, 404, 407, 410, 419, 420, 427, 439, 443, 460, 463, 480, 488, 491, 491, 502, 506, 518, 523, 528, 531, 532, 558, 573, 578, 581, 583, 608, 616, 699, 762, 771, 775, 789]}, "(0, ζ, 0)": {"ζ = 0": [0, 0, 0, 71, 116, 121, 153, 173, 185, 188, 188, 203, 212, 220, 222, 228, 236, 241, 246, 257, 266, 266, 290, 291, 296, 302, 304, 328, 330, 331, 341, 342, 358, 358, 363, 371, 384, 385, 401, 404, 407, 415, 421, 425, 436, 441, 442, 445, 454, 480, 491, 493, 503, 510, 511, 518, 525, 528, 538, 545, 554, 557, 566, 573, 599, 605, 609, 726, 736, 769, 776, 795], "ζ = 1/2*": [115, 122, 124, 136, 140, 152, 155, 174, 181, 181, 186, 191, 206, 208, 219, 224, 237, 246, 250, 256, 272, 274, 281, 286, 309, 310, 317, 322, 326, 333, 342, 355, 359, 363, 380, 386, 386, 388, 403, 406, 409, 411, 416, 425, 437, 437, 446, 453, 455, 462, 466, 476, 491, 492, 496, 520, 527, 529, 543, 549, 563, 564, 572, 577, 587, 599, 664, 670, 764, 777, 782, 789], "ζ = 1": [64, 80, 84, 91, 117, 137, 150, 164, 168, 176, 191, 192, 202, 206, 219, 222, 222, 230, 238, 240, 263, 282, 287, 290, 296, 303, 308, 313, 314, 326, 330, 347, 348, 355, 376, 379, 380, 395, 402, 404, 407, 410, 419, 420, 427, 439, 443, 460, 463, 480, 488, 491, 491, 502, 506, 518, 523, 528, 531, 532, 558, 573, 578, 581, 583, 608, 616, 699, 762, 771, 775, 789]}, "(0, 0, ζ)": {"ζ = 0": [0, 0, 0, 71, 116, 129, 153, 170, 174, 185, 188, 188, 203, 221, 224, 229, 236, 241, 243, 257, 266, 270, 276, 290, 296, 302, 305, 305, 331, 332, 342, 358, 358, 360, 363, 371, 385, 390, 401, 407, 415, 420, 424, 425, 436, 441, 442, 442, 457, 480, 482, 493, 503, 510, 511, 519, 521, 525, 538, 546, 550, 557, 573, 575, 594, 605, 615, 725, 736, 769, 776, 789], "ζ = 1/4*": [62, 68, 120, 122, 137, 146, 158, 165, 166, 175, 180, 196, 201, 209, 227, 228, 235, 236, 252, 259, 265, 273, 276, 291, 309, 318, 327, 330, 332, 332, 340, 345, 350, 354, 374, 374, 381, 389, 408, 408, 412, 414, 423, 427, 430, 433, 441, 445, 457, 480, 483, 490, 501, 505, 523, 524, 524, 525, 540, 546, 547, 548, 572, 576, 587, 591, 636, 709, 746, 773, 780, 787], "ζ = 1/2": [101, 101, 111, 111, 149, 149, 163, 163, 193, 193, 196, 196, 216, 216, 221, 221, 243, 243, 244, 244, 272, 272, 281, 281, 320, 320, 338, 338, 347, 347, 353, 353, 353, 353, 364, 364, 389, 389, 404, 404, 405, 405, 418, 418, 430, 430, 454, 454, 466, 466, 472, 472, 512, 512, 526, 526, 532, 532, 542, 542, 542, 542, 576, 576, 577, 577, 674, 674, 771, 771, 780, 780]}}, "density_of_states": {"bin_width_cm-1": 40, "percent_of_modes": [0, 0, 3, 6, 7, 8, 7, 7, 7, 8, 9, 8, 7, 8, 5, 2, 1, 1, 1, 5]}, "mean_frequency_cm-1": 385, "mean_frequency_by_element_cm-1": {"Mg": 301, "Ti": 313, "O": 441}, "debye_temperature_of_the_mean_frequency_K": 738, "widest_gap_cm-1": 0, "zero_point_energy_meV_per_atom": 71.6, "vibrational_free_energy_meV_per_atom": {"50 K": 72, "100 K": 71, "200 K": 64, "298 K": 51, "600 K": -24, "1000 K": -179}, "vibrational_entropy_J_per_K_mol_atoms": {"50 K": 0.5, "100 K": 2.8, "200 K": 9.6, "298 K": 16.1, "600 K": 30.9, "1000 K": 43.0}, "isochoric_heat_capacity_J_per_K_mol_atoms": {"50 K": 1.4, "100 K": 5.9, "200 K": 14.1, "298 K": 18.5, "600 K": 23.0, "1000 K": 24.2}, "isochoric_specific_heat_at_298_K_J_per_g_K": 0.793, "mean_on_site_force_constant_N_per_m": {"Mg": 153, "Ti": 357, "O": 210}, "rms_displacement_along_one_axis_at_298_K_Å": {"Mg": 0.082, "Ti": 0.064, "O": 0.076}, "rms_displacement_along_one_axis_at_0_K_Å": {"Mg": 0.053, "Ti": 0.039, "O": 0.055}, "rms_displacement_by_axis_at_298_K_Å": {"Mg": {"a": 0.086, "b": 0.081, "c": 0.079}, "Ti": {"a": 0.064, "b": 0.065, "c": 0.062}, "O": {"a": 0.078, "b": 0.075, "c": 0.076}}}, "structure": {"cell": {"a": 17.729, "b": 5.131, "c": 5.316}, "sites": [["Mg", "4a", 0, 0.2411, 0], ["Mg", "8b", 0.1945, 0.2566, 0.1171], ["Ti", "8b", 0.1061, 0.2579, 0.5587], ["O", "4a", 0, 0.1358, 0.6073], ["O", "8b", 0.0798, 0.422, 0.2179], ["O", "8b", 0.1324, 0.0626, 0.8476], ["O", "8b", 0.2062, 0.3721, 0.4913]], "relaxed_in": "r²SCAN", "starting_structure": "a calculated one from the Alexandria database"}, "ground_state": {"method": "r²SCAN", "program": "dft", "energy_above_hull_meV_per_atom": 72, "magnetic_order": "none"}, "notes_on_the_results": {"notes": ["The zone's boundary is listed only where a wave doubles the cell. The softest mode there has 55% of its kinetic energy on O, 23% on Mg and 22% on Ti. O moves furthest.", "The spectrum has no gap wider than 6 cm⁻¹."]}, "run_times": {"this_property": ["r²SCAN single point (24 atoms, 96 k-points): 36 s on 4 vCPUs (AMD EPYC).", "r²SCAN single point, 167 runs: from 9 s (24 atoms, 96 k-points) to 67 s (48 atoms, 48 k-points) on 16 vCPUs (AMD EPYC), summing to 89 min.", "r²SCAN DFPT permittivity and Born charges with their ground state (24 atoms, 36 k-points, further k-points of its own for the field's response): 28 s on 16 vCPUs (AMD EPYC).", "phonopy, phonon spectrum and thermal properties from given force constants (24 atoms): 20 s on 4 vCPUs (Intel Xeon).", "phonopy, phonon density of states from given force constants (24 atoms): 10 s on 4 vCPUs (Intel Xeon).", "phonopy, phonon dispersion from given force constants (24 atoms): 2 s on 4 vCPUs (Intel Xeon).", "Together these used 24 vCPU-hours."]}}